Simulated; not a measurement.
{"formula": "Sb2SeS2", "space_group": "R-3m", "property": "electronic permittivity and Born charges", "method": {"name": "HSE06 perturbation theory, with the ions held, on the structure from r²SCAN+rVV10", "program": "dft", "known_error": "In our tests of HSE06 on 19 crystals without moments, the electronic permittivity was typically 2% from the measured one, and at worst 35% too low."}, "notes": ["Those differ slightly, which adds to the error of any difference between the runs, and can by itself fail a check.", "The indices and the reflectance, at normal incidence, hold well below the gap and above the vibrations, and the polarisability is by Clausius and Mossotti's relation. A single permittivity is a mean over directions, and the single index and the reflectance follow from the mean electronic permittivity. The principal indices are listed lowest first, and the birefringence is their spread.", "Tensors have x along a and y in the plane of a and b, and a Born tensor is that of the atom at its site's listed position, with a row for each direction of the field.", "The structure's stability wasn't tested in HSE06.", "The values leave out spin–orbit coupling.", "The remaining notes are on the crystal's structure and ground state.", "Without spin–orbit coupling, a narrow gap in r²SCAN+rVV10 of a compound of Sb, Te, Hg or Tl can be too wide as well as too narrow.", "With spin–orbit coupling a gap in r²SCAN+rVV10 is usually too narrow, so it needn't be nearer the real one than the gap without."], "caution": "Some of these results are doubtful; see the notes after them.", "structure": {"cell": {"a": 3.938, "c": 28.288}, "sites": [["Sb", "6c", 0, 0, 0.4013], ["Se", "3a", 0, 0, 0], ["S", "6c", 0, 0, 0.2158]], "relaxed_in": "r²SCAN+rVV10", "starting_structure": "a calculated one from the Open Quantum Materials Database"}, "values": {"electronic_permittivity": 16.1, "refractive_index": 4.02, "principal_refractive_indices": [3.088, 4.41, 4.41], "birefringence": 1.322, "reflectance_below_the_gap": 0.362, "electronic_polarisability_Å3_per_formula_unit": 25.2, "electronic_permittivity_tensor": [[19.4, 0, 0], [0, 19.4, 0], [0, 0, 9.54]], "born_charges_e": [{"site": "Sb", "mean": 5.78, "tensor": [[7.54, 0, 0], [0, 7.54, 0], [0, 0, 2.24]]}, {"site": "Se", "mean": -3.86, "tensor": [[-4.52, 0, 0], [0, -4.52, 0], [0, 0, -2.55]]}, {"site": "S", "mean": -3.85, "tensor": [[-5.29, 0, 0], [0, -5.29, 0], [0, 0, -0.96]]}]}, "ground_state": {"method": "r²SCAN+rVV10", "program": "dft", "energy_above_hull_meV_per_atom": 76, "magnetic_order": "none"}, "notes_on_the_results": {"notes": ["The field's first k-mesh was too coarse, so HSE06's response is from a finer one.", "Where the gap without exact exchange is narrow or closed, as it is here, HSE06's electronic permittivity can be far off."]}, "run_times": {"this_property": ["HSE06 single point (5 atoms, 100 k-points): 8 s on 16 vCPUs (AMD EPYC).", "HSE06 DFPT permittivity and Born charges with their ground state (5 atoms, 100 k-points): 15 min on 16 vCPUs (AMD EPYC).", "HSE06 DFPT permittivity and Born charges with their ground state (5 atoms, 392 k-points, 392-point k-mesh for the field's response in a reduced basis, 2,376-point k-mesh for the sum of the electric susceptibility, 3×3×3 k-mesh for the exact exchange in that response): 35 min on 32 vCPUs (Intel Xeon).", "r²SCAN DFPT permittivity and Born charges with their ground state (5 atoms, 100 k-points): 93 s on 4 vCPUs (AMD EPYC).", "r²SCAN DFPT permittivity and Born charges with their ground state (5 atoms, 392 k-points, further k-points of its own for the field's response): 21 s on 16 vCPUs (AMD EPYC).", "Together these used 23 vCPU-hours."]}}